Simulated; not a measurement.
{"formula": "YScIn2", "space_group": "Cmmm", "property": "altermagnetism and spin splitting", "method": {"name": "r²SCAN", "program": "dft", "known_error": "Its classing of a given order agreed with a second analysis for all 137 antiferromagnets in our tests, so it is as sure as the calculated order and structure."}, "notes": ["The remaining notes are on the crystal's structure and ground state.", "r²SCAN can give a metal moments that are too large, or that the real one lacks, and can choose the wrong order."], "caution": "The crystal's structure or ground state is in some doubt; see the notes after the results.", "structure": {"cell": {"a": 6.598, "b": 8.808, "c": 3.362}, "sites": [["Y", "2a", 0, 0, 0], ["Sc", "2b", 0.5, 0, 0], ["In", "4f", 0.25, 0.25, 0.5]], "relaxed_in": "r²SCAN", "starting_structure": "a calculated one from the Alexandria database"}, "values": {"is_altermagnet": false, "largest_spin_moment_within_a_sphere_μB": 0.42}, "ground_state": {"method": "r²SCAN", "program": "dft", "energy_above_hull_meV_per_atom": 34, "magnetic_order": "antiferromagnetic"}, "notes_on_the_results": {"notes": ["In the calculated order, spins are parallel out to 3.36 Å, and opposed in all of the Sc–Y pairs at 4.40 Å and in none at 4.71 Å. The real crystal's pattern can be another.", "It isn't an altermagnet, since a translation takes one spin's atoms to the other's, which makes the two spins' bands the same at every k-point. None of the orders that were searched is one.", "The remaining notes are on the crystal's structure and ground state.", "Another structure of this formula, one from Alexandria in space group Pmmm, lies 19 meV per atom below the crystal."]}}